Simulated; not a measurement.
{"formula": "AuZn3", "space_group": "P6_3/mmc", "property": "optical response and colour of a metal", "method": {"name": "r²SCAN", "program": "dft", "known_error": "In our tests on 21 metals, its reflectance near 633 nm missed the measured one by 4 percentage points in the median, but by 19 to 28 in copper, TiN and AuAl₂, and in an earlier test by 38 in VN."}, "notes": ["The spectrum is that of independent particles, without local fields or spin–orbit coupling. The free electrons' damping isn't calculated, but taken as 0.1 eV. The transitions between bands are smeared by 0.1 eV, and their lifetimes, which would smooth peaks and dips, are left out.", "A reflectance is a flat surface's at normal incidence, and the colour is that of its mirror reflection in daylight. They and ε are means over polarisations. The film is free-standing and has that mean ε, and the sunlight is AM1.5G. The sphere is far smaller than the wavelength, and a value for a range is a mean over photon energy. The dip is the lowest clear local minimum from 390 to 750 nm, and its place is only rough.", "r²SCAN puts the filled d bands of Au too high, so any transitions from them begin too low, in a true metal by some tenths of an eV.", "The lowest plasmon is taken as the first energy at which ε₁ rises through zero with an ε₂ under 2, or under 5 if that zero is sharp. The strongest peak of energy loss can lie far higher. Over 8 eV ε₁ often grazes zero, so the plasmon can be many eV wide, and another zero could have counted. Its energy hasn't been tested against measurement."], "caution": "The crystal's structure or ground state is in some doubt; see the notes after the results.", "structure": {"cell": {"a": 5.552, "c": 4.431}, "sites": [["Au", "2c", "1/3", "2/3", 0.25], ["Zn", "6h", 0.8348, 0.6696, 0.25]], "relaxed_in": "r²SCAN", "starting_structure": "a calculated one from the Materials Project"}, "values": {"unscreened_plasma_energy_of_free_electrons_eV": 8.62, "polarisation_of_plasmon_and_onset": "none, as they are those of the mean ε", "lowest_plasmon_eV": 12.59, "interband_onset_eV": null, "reflectance_percent": {"450 nm": 77, "550 nm": 69, "633 nm": 64, "650 nm": 63}, "permittivity_at_633_nm": {"ε1": -5.7, "ε2": 30}, "dip_in_reflectance": {"wavelength_nm": 720, "reflectance_percent": 57}, "interband_ε2": {"0.5 eV": 60, "0.75 eV": 30, "1 eV": 16, "1.25 eV": 11, "1.5 eV": 10, "2 eV": 29, "3 eV": 11, "5 eV": 3.0}, "plasmonic_quality_−ε1/ε2_at_633_nm": 0.19, "colour_CIELAB": {"L*": 86, "a*": -2, "b*": -6, "C*": 7}, "sunlight_absorbed_by_an_opaque_piece_percent": 23, "daylight_through_a_10_nm_film_percent": 12, "width_of_hyperbolic_range_eV": 0.0, "absorption_of_a_small_sphere_in_water_um2_per_um3": {"400 to 700 nm": 8.7, "700 to 1350 nm": 4.0}, "mean_interband_ε2_from_800_to_2500_nm": 22}, "ground_state": {"method": "r²SCAN", "program": "dft", "energy_above_hull_meV_per_atom": 17, "magnetic_order": "none"}, "notes_on_the_results": {"notes": ["The free electrons' plasma energy is 8.62 eV (8.6 across c and 8.7 along c). With the transitions between bands, the lowest plasmon lies at 12.59 eV, where the mean ε₁ rises through zero and ε₂, with the free electrons' part, is 1.3.", "Up to 8 eV, the mean ε₂ of the transitions between bands has a local peak of 32 at 2.2 eV. It is already over 1 at 0.3 eV, the lowest energy that is looked at, so no onset is given. A clear window, in which it stays under 1 just above the plasmon, is looked for only where the plasmon lies under 5 eV.", "At 633 nm, depending on the polarisation, it reflects 63% across c and 65% along c, a contrast of 2 points.", "Between 0.5 and 5 eV, a small sphere of it in water absorbs with its most prominent peak at 1.62 eV, where its cross-section for each volume is 11 μm² per μm³ and ε is −5.8 + 14i for the polarisation that absorbs most. By 5 eV that cross-section has risen further, to 168. The sphere's plasmon needs ε₁ near −3.5 and a small ε₂.", "The remaining notes are on the crystal's structure and ground state.", "The crystal lies 17 meV per atom above another structure of this formula, a measured one (COD 1510324) in space group Pm-3n."]}, "run_times": {"this_property": ["r²SCAN single point with independent-particle optics (8 atoms, 640 k-points, 93 bands, k·p interpolation between the k-points): 2.0 min on 4 vCPUs (Intel Xeon)."]}}